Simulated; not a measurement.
{"formula": "CeYbSe3", "space_group": "Cmcm", "property": "a calculation that gave no result", "of": {"calculation": "a slab", "settings": {"faces": 3, "most_electrons": 2100, "hybrid_electrons": 1200, "states": true, "thickness": 12, "hybrid": false}, "face": "(0 1 0)"}, "method": {"name": "a slab, for the crystal as relaxed in r²SCAN+rVV10", "program": "dft"}, "notes": ["The remaining notes are on the crystal's structure and ground state.", "r²SCAN leaves the 4f electron of trivalent Ce at the Fermi level, which can make an insulator a metal. A partly filled 4f shell has several states in r²SCAN, and a calculation can end in one that is up to 0.1 eV per atom above the lowest. r²SCAN binds trivalent Yb too weakly, by about 0.6 eV for each Yb atom beyond its usual error, and divalent YbCl₂ by 0.4, in our tests against measurement. It also puts Yb's filled 4f levels too high, which narrows the gap of a compound of divalent Yb or closes it.", "r²SCAN+rVV10 can give a metal moments that are too large, or that the real one lacks, and can choose the wrong order."], "caution": "The crystal's structure or ground state is in some doubt; see the notes after the results.", "structure": {"cell": {"a": 4.026, "b": 13.192, "c": 9.843}, "sites": [["Ce", "4c", 0, 0.2508, 0.25], ["Yb", "4a", 0, 0, 0], ["Se", "4c", 0, 0.9083, 0.25], ["Se", "8f", 0, 0.3548, 0.5666]], "relaxed_in": "r²SCAN+rVV10", "starting_structure": "a measured one from the Crystallography Open Database"}, "ground_state": {"method": "r²SCAN+rVV10", "program": "dft", "energy_above_hull_meV_per_atom": 11, "magnetic_order": "antiferromagnetic"}, "notes_on_the_results": {"notes": ["The slab of (0 1 0) gave no values. A run needed more time or memory than it was given.", "The remaining notes are on the crystal's structure and ground state.", "One compound that might be among its lowest competing phases, Ce₄Yb₁₁Se₂₂ (from the Materials Project, space group C2/m, with 37 atoms in its primitive cell), went uncalculated, so the energy above the hull may be too low.", "In its magnetic order, a distortion strains the crystal by up to 0.2% and shifts atoms by up to 0.02 Å, which is averaged out in the structure that is given.", "With an open 4f shell on Yb, the crystal may really have a gap: in our tests r²SCAN left none in NaYbS₂, to which HSE06 gave 2.2 eV.", "A further run with spin–orbit coupling ended with markedly other moments than the ground state's, which may or may not be the coupling's doing."]}, "run_times": {"this_calculation": ["The learned potential PET-OMat, first guess at the structure, which DFT may not use (20 atoms): 7 s on 4 vCPUs (AMD EPYC).", "The learned potential PET-OMat, screening and relaxations of candidate slabs, 3 runs (at most 96 atoms): from 58 s (1 face) to 6.4 min (12 faces) on 16 vCPUs (AMD EPYC), summing to 9.1 min.", "r²SCAN+rVV10 relaxation in a fixed cell, 2 runs (spin-polarised, cell with vacuum, 6 steps): 5.3 min (60 atoms, 15 k-points) and 14 min (40 atoms, 30 k-points) on 16 vCPUs.", "r²SCAN+rVV10 single point, 4 runs (spin-polarised): from 1.7 min (20 atoms, 392 k-points) to 16 min (60 atoms, 28 k-points, cell with vacuum) on 16 vCPUs, summing to 37 min.", "r²SCAN+rVV10 relaxation in a fixed cell, with its SCF unconverged, 2 runs (40 atoms, 20 k-points, spin-polarised, cell with vacuum): 81 to 86 min each on 16 vCPUs (AMD EPYC).", "r²SCAN+rVV10 relaxation in a fixed cell, out of memory (40 atoms, 20 k-points, spin-polarised, cell with vacuum): 3 s on 32 vCPUs (Intel Xeon).", "Together these used 62 vCPU-hours."]}}